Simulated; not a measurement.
{"formula": "Sr2ScRh4Sb3", "space_group": "P-4m2", "property": "electric field gradients and quadrupole couplings", "method": {"name": "r²SCAN", "program": "dft", "known_error": "In our tests on 74 crystals, 83 quadrupole couplings of various elements lay typically 10% from the measured ones, and within 25% four times in five, though small ones can be far off."}, "notes": ["The gradients are for atoms at rest. Vzz is the tensor's principal value of largest size. A coupling is the size of eQVzz/h, for the isotope's tabulated quadrupole moment Q (Stone, IAEA, INDC(NDS)-0833, 2021). A site's number counts its element's sites in the structure's order.", "Spin–orbit coupling is left out, which can move the gradients at and beside Sb. In our tests it moved some heavy elements' by next to nothing, and Bi's in Bi₂Se₃ by over half."], "caution": "Some of these results are doubtful; see the notes after them.", "structure": {"cell": {"a": 4.396, "c": 11.236}, "sites": [["Sr", "2g", 0, 0.5, 0.2561], ["Sc", "1a", 0, 0, 0], ["Rh", "1c", 0.5, 0.5, 0.5], ["Rh", "1d", 0, 0, 0.5], ["Rh", "2g", 0, 0.5, 0.8632], ["Sb", "1b", 0.5, 0.5, 0], ["Sb", "2g", 0, 0.5, 0.6302]], "relaxed_in": "r²SCAN", "starting_structure": "a calculated one from the Alexandria database"}, "values": {"sites": {"Sr": {"Vzz_1e21_V_per_m2": 2.45, "asymmetry": 0.09, "isotope": "87Sr", "quadrupole_coupling_size_MHz": 18.0, "highest_NQR_line_MHz": 3.01}, "Sc": {"Vzz_1e21_V_per_m2": 2.91, "asymmetry": 0.0, "isotope": "45Sc", "quadrupole_coupling_size_MHz": 15.5, "highest_NQR_line_MHz": 3.32}, "Rh1": {"Vzz_1e21_V_per_m2": -2.43, "asymmetry": 0.0}, "Rh2": {"Vzz_1e21_V_per_m2": null}, "Rh3": {"Vzz_1e21_V_per_m2": 16.3, "asymmetry": 0.44}, "Sb1": {"Vzz_1e21_V_per_m2": 3.95, "asymmetry": 0.0, "Vzz_axis": "along c", "isotope": "121Sb", "quadrupole_coupling_size_MHz": 51.9, "highest_NQR_line_MHz": 15.6}, "Sb2": {"Vzz_1e21_V_per_m2": -7.07, "asymmetry": 0.62, "Vzz_axis": "along c (towards a neighbouring Rh)", "isotope": "121Sb", "quadrupole_coupling_size_MHz": 92.8, "highest_NQR_line_MHz": 26.2}}}, "ground_state": {"method": "r²SCAN", "program": "dft", "energy_above_hull_meV_per_atom": 48, "magnetic_order": "none"}, "notes_on_the_results": {"notes": ["In 10²¹ V/m², Vzz comes out as +0.05 (asymmetry 0.00) at Rh2. That isn't given as a value, since it changes much with the k-points.", "By Löwdin's projections, Sb1's p orbital along the axis of Vzz holds 1.19 electrons, and the two across it 1.23 each on average; Sb2's p orbital along the axis of Vzz holds 1.16 electrons, and the two across it 1.13 each on average. These counts move charge from anions to cations, so they compare only between sites with like neighbours, and to about 0.03 electron. In our tests an imbalance of under 0.2 electron followed the gradient poorly.", "At Sr, Sc, Rh1 and Rh3, a coarser mesh of k-points may change the gradient by up to a quarter, or by 0.04 × 10²¹ V/m² where it is small."]}, "run_times": {"this_property": ["r²SCAN single point with electric field gradients (10 atoms, 1,690 k-points): 28 s on 16 vCPUs (AMD EPYC).", "r²SCAN single point with electric field gradients (10 atoms, 800 k-points): 51 s on 4 vCPUs (AMD EPYC).", "r²SCAN single point (10 atoms, 384 k-points): 39 s on 4 vCPUs (AMD EPYC).", "Together these used 13 vCPU-minutes."]}}